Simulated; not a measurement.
{"formula": "Ag2CoCl4", "space_group": "I-42m", "property": "magnetic ordering temperature, exchange couplings and magnons", "method": {"name": "r²SCAN+U+rVV10 (U = 2.3 eV on Co) fit to collinear orders' energies, with a classical Monte Carlo", "program": "The DFT code and UppASD 6.0.2", "known_error": "On oxides and fluorides with a U it was mostly too low, and came within a quarter of the measured ordering temperature for 7 of 9 in our first test but only 1 of 11 in a second, where it gave 0.1 to 2 times the measured one, and it was far too high for a ferromagnetic iodide."}, "notes": ["These values belong to the calculated collinear order, which may well not be the real one, and another order would have others.", "The couplings are from the energies of collinear orders, with the relaxed crystal held. 14 runs were made, in cells of up to 28 atoms. The k-meshes have 16 to 36 points.", "The Curie–Weiss temperature is much rougher than an ordering temperature, and can have the wrong sign where couplings compete.", "A coupling's neighbours are the number of such pairs that an atom of its first site has, on average.", "With the same couplings, quantum spins S would have mean-field and Curie–Weiss temperatures (S + 1)/S times as large as these classical ones.", "With a U the couplings and magnons may still be too strong. Classical spins order too low, which can hide that in the temperature.", "The remaining notes are on the crystal's structure and ground state.", "In our tests on five chlorides and bromides, the gap in r²SCAN with a U was up to 1.5 eV too narrow.", "r²SCAN+U+rVV10 can choose the wrong magnetic order, or give one to a crystal that really has none."], "caution": "Some of these results are doubtful; see the notes after them.", "values": {"curie_temperature_K": 1.7, "mean_field_temperature_K": 2.6, "curie_weiss_temperature_K": 2.6, "model_keeps_the_order": true, "magnon_bandwidth_meV": 1.3, "spin_wave_stiffness_meV_Å2": 1.8, "exchange_stiffness_pJ_per_m": 0.01, "mean_spins_with_what_they_induce_μB": {"Co": 3.0}, "chief_couplings": [{"pair": "Co–Co", "distance_Å": 6.08, "neighbours": 8, "J_meV": 0.12}, {"pair": "Co–Co", "distance_Å": 6.57, "neighbours": 4, "J_meV": -0.06}, {"pair": "Co–Co", "distance_Å": 9.29, "neighbours": 4, "J_meV": -0.01}]}, "structure": {"cell": {"a": 6.568, "c": 7.856}, "sites": [["Ag", "4d", 0, 0.5, 0.25], ["Co", "2a", 0, 0, 0], ["Cl", "8i", 0.23, 0.23, 0.1061]], "relaxed_in": "r²SCAN+U+rVV10 (U = 2.3 eV on Co)", "starting_structure": "a calculated one, made by putting other elements into a structure from the Materials Project or the Crystallography Open Database and relaxing it with the learned potential PET-OMat"}, "ground_state": {"method": "r²SCAN+U+rVV10", "program": "dft", "energy_above_hull_meV_per_atom": 75, "magnetic_order": "ferromagnetic", "kind_of_order_is_decided_in_this_method": false}, "notes_on_the_results": {"notes": ["They are fitted to E = −Σ J e·e over pairs of unit vectors, so a positive J favours parallel spins. There are 4 couplings, out to 9.3 Å, which take in those of longer bonds. Of the couplings, 1 is too small to tell from none, and taken as none. The fit misses the energies by 0.00 meV per spin, where those energies span 0.97 meV per spin.", "All of one atom's couplings add up to: Co +0.67 meV.", "In the model this order is stable against every small turn, so no spiral, canting or other order lies lower.", "Couplings that oppose this order cancel 30% of those that favour it. The Monte Carlo's figure is sensitive to errors in that share.", "The magnons are from linear spin-wave theory without anisotropy. Their stiffness is the geometric mean of three principal values that run from 1.1 to 5.0 meV Å².", "The remaining notes are on the crystal's structure and ground state.", "The crystal's relaxation moved far from the starting structure.", "The magnetic order is undecided, since the lowest states are too close to rank with confidence.", "The gap depends on the order: in r²SCAN+U+rVV10 and on the same k-points, another state, with opposed spins and no net moment, has a gap that is 0.06 eV wider."]}, "run_times": {"this_property": ["r²SCAN+U+rVV10 single point, 10 runs (spin-polarised): from 31 s (14 atoms, 36 k-points) to 79 s (28 atoms, 16 k-points) on 4 vCPUs (Intel Xeon), summing to 8.2 min.", "r²SCAN+U+rVV10 single point, 4 runs (28 atoms, spin-polarised): from 14 s to 50 s (both of those: 18 k-points) on 16 vCPUs, summing to 1.7 min.", "UppASD, classical Heisenberg Monte Carlo temperature scan with the model's ground state and spin waves (1 spin and 8 couplings per cell, supercells of some thousands of spins): 19 s on 16 vCPUs (AMD EPYC).", "Together these used 65 vCPU-minutes."]}}